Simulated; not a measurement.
{"formula": "Sr2DyCu2GaO7", "space_group": "Ima2", "property": "surface energy and band edges", "of": {"face": "(1 1 0)", "terminations": ["Cu, with SrO at 0.34 Å, half a plane of O at 0.64 Å and O at 1.12 Å beneath it as cut", "half a plane of O, with Dy at 0.98 Å, Cu at 1.36 Å, SrO at 1.70 Å, 2 O at 1.98 Å and O at 2.48 Å beneath it as cut"]}, "method": {"name": "r²SCAN on a slab", "program": "our DFT code"}, "notes": ["The cut isn't flat, but goes round some atoms.", "The cut breaks 12.7 Sr–O (2.49 to 2.77 Å), 6.3 Cu–O (1.93 Å) and 6.3 Dy–O (2.39 to 2.43 Å) bonds per nm², for the two new faces together.", "The slab's two sides differ, so its energy and stress are their means, and any pair of numbers is in the order of the terminations.", "The slab is bare and stoichiometric. A learned potential (PET-OMat) chose its cut.", "The remaining notes are on the crystal's structure and ground state.", "Dy is calculated as trivalent, with its 4f electrons held in the core, so their moment and levels are left out. Its PAW file is pslibrary's, regenerated with an added f projector that was set by agreement with VASP.", "A non-collinear magnetic order, of which none was calculated, may be lower.", "r²SCAN can choose the wrong magnetic order, or give one to a crystal that really has none."], "caution": "Some of these results are doubtful; see the notes after them.", "structure": {"cell": {"a": 22.895, "b": 5.457, "c": 5.366}, "sites": [["Sr", "8c", 0.1507, 0.0151, 0], ["Dy", "4a", 0, 0, 0.0025], ["Cu", "8c", 0.0709, 0.5007, 0.0029], ["Ga", "4b", 0.25, 0.5699, 0.9598], ["O", "4b", 0.25, 0.6165, 0.6093], ["O", "8c", 0.0618, 0.2462, 0.2494], ["O", "8c", 0.0641, 0.753, 0.7561], ["O", "8c", 0.176, 0.0411, 0.5239]], "relaxed_in": "r²SCAN", "starting_structure": "a calculated one from the Materials Project", "slab": {"atoms": 78, "thickness_A": 15.9, "surface_cell": {"a": 5.37, "b": 12.07, "gamma": 77.2}}}, "values": {"mean_surface_energy_J_per_m2": null, "ionisation_energy_eV": null, "electron_affinity_eV": null}, "ground_state": {"method": "r²SCAN", "program": "our DFT code", "energy_above_hull_meV_per_atom": 0, "magnetic_order_without_4f_moments": "antiferromagnetic"}, "notes_on_the_results": {"notes": ["As cut, the slab has an electric field inside, from a polar cut or from charge that passes between its sides, and it wasn't relaxed. Another termination of this face needn't have one. Such a field tilts a slab's levels, and makes its energy depend on its thickness. So its figures are unreliable, and none is given as a value.", "The remaining notes are on the crystal's structure and ground state.", "Without a U, the gap in r²SCAN of a compound with moments on an open d shell can be several times too narrow."], "on_the_method": {"known_error": "None applies, since it gives no value."}}, "run_times": {"this_property": ["The learned potential PET-OMat, first guess at the structure, which DFT may not use (26 atoms): 9 s on 4 vCPUs (AMD EPYC).", "The learned potential PET-OMat, screening and relaxations of candidate slabs, 7 runs: from 64 s (at most 96 atoms, 1 face) to 6.4 min (at most 200 atoms, 8 faces) on 16 vCPUs, summing to 18 min.", "Our DFT code, r²SCAN single point, 31 runs (spin-polarised): from 67 s (78 atoms, 8 k-points, cell with vacuum) to 45 min (104 atoms, 32 k-points, cell with vacuum) on 16 vCPUs, summing to 5.5 h.", "Our DFT code, r²SCAN single point, 9 runs (spin-polarised, cell with vacuum): from 11 min to 36 min (both of those: 130 atoms, 44 k-points) on 32 vCPUs, summing to 3.2 h.", "Our DFT code, r²SCAN relaxation in a fixed cell, 8 runs (spin-polarised, cell with vacuum): from 2.3 min (78 atoms, 10 k-points, 7 steps) to 18 min (104 atoms, 15 k-points, 5 steps) on 16 vCPUs, summing to 73 min.", "Our DFT code, r²SCAN relaxation in a fixed cell, 4 runs (spin-polarised, cell with vacuum): from 23 min (130 atoms, 21 k-points, 8 steps) to 32 min (156 atoms, 15 k-points, 6 steps) on 32 vCPUs (Intel Xeon), summing to 1.8 h.", "Our DFT code, HSE06 single point with band energies (26 atoms, 25 k-points, bands at 5 k-points, spin-polarised): 24 min on 16 vCPUs (AMD EPYC).", "Our DFT code, r²SCAN single point with band energies (26 atoms, 25 k-points, bands at 1 k-point, spin-polarised): 82 s on 4 vCPUs (Intel Xeon).", "Our DFT code, r²SCAN single point with band energies (156 atoms, 32 k-points, bands at 17 k-points, spin-polarised, cell with vacuum): 37 min on 32 vCPUs (Intel Xeon).", "Our DFT code, r²SCAN single point with band energies (26 atoms, 64 k-points, bands at 1 k-point, spin-polarised): 40 s on 16 vCPUs (Intel Xeon).", "Our DFT code, HSE06 single point, with its SCF unconverged, 4 runs (78 atoms, 8 k-points, spin-polarised, cell with vacuum): 36 min to 1.8 h each on 32 vCPUs (Intel Xeon), summing to 4.3 h.", "Our DFT code, HSE06 single point, unfinished (78 atoms, 8 k-points, spin-polarised, cell with vacuum): 5.0 h on 32 vCPUs (Intel Xeon).", "Our DFT code, HSE06 single point, out of memory (104 atoms, 6 k-points, spin-polarised, cell with vacuum): 64 s on 16 vCPUs (Intel Xeon).", "Together these used 596 vCPU-hours.", "These runs were for 8 cuts of its faces together."]}}